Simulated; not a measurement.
{"formula": "TiCrPt6", "space_group": "P4/mmm", "property": "optical response and colour of a metal", "method": {"name": "r²SCAN", "program": "dft", "known_error": "In our tests on 21 metals, its reflectance near 633 nm missed the measured one by 4 percentage points in the median, but by 19 to 28 in copper, TiN and AuAl₂, and in an earlier test by 38 in VN."}, "notes": ["The spectrum is that of independent particles, without local fields or spin–orbit coupling. The free electrons' damping isn't calculated, but taken as 0.1 eV. The transitions between bands are smeared by 0.1 eV, and their lifetimes, which would smooth peaks and dips, are left out.", "A reflectance is a flat surface's at normal incidence, and the colour is that of its mirror reflection in daylight. They and ε are means over polarisations. The film is free-standing and has that mean ε, and the sunlight is AM1.5G. The sphere is far smaller than the wavelength, and a value for a range is a mean over photon energy. The dip is the lowest clear local minimum from 390 to 750 nm, and its place is only rough.", "These are the figures of the magnetic order that is given, and can change much with that order. The plasma energy and colour can be far off if the moments are false.", "The lowest plasmon is taken as the first energy at which ε₁ rises through zero with an ε₂ under 2, or under 5 if that zero is sharp.", "The remaining notes are on the crystal's structure and ground state.", "r²SCAN can give a metal moments that are too large, or that the real one lacks, and can choose the wrong order."], "caution": "The crystal's structure or ground state is in some doubt; see the notes after the results.", "values": {"unscreened_plasma_energy_of_free_electrons_eV": 3.98, "least_unscreened_plasma_energy_over_polarisations_eV": 3.72, "polarisation_of_plasmon_and_onset": "none, as they are those of the mean ε", "lowest_plasmon_eV": null, "interband_onset_eV": null, "reflectance_percent": {"450 nm": 64, "550 nm": 60, "633 nm": 62, "650 nm": 63}, "permittivity_at_633_nm": {"ε1": -0.89, "ε2": 32}, "dip_in_reflectance": {"wavelength_nm": 560, "reflectance_percent": 59}, "interband_ε2": {"0.5 eV": 72, "0.75 eV": 51, "1 eV": 37, "1.25 eV": 50, "1.5 eV": 45, "2 eV": 31, "3 eV": 24, "5 eV": 6.1}, "plasmonic_quality_−ε1/ε2_at_633_nm": 0.03, "colour_CIELAB": {"L*": 82, "a*": 0, "b*": -3, "C*": 3}, "sunlight_absorbed_by_an_opaque_piece_percent": 36, "daylight_through_a_10_nm_film_percent": 12, "width_of_hyperbolic_range_eV": 0.0, "absorption_of_a_small_sphere_in_water_um2_per_um3": {"400 to 700 nm": 8.7, "700 to 1350 nm": 3.1}, "mean_interband_ε2_from_800_to_2500_nm": 48}, "structure": {"cell": {"a": 3.91, "c": 7.829}, "sites": [["Ti", "1a", 0, 0, 0], ["Cr", "1b", 0, 0, 0.5], ["Pt", "1c", 0.5, 0.5, 0], ["Pt", "1d", 0.5, 0.5, 0.5], ["Pt", "4i", 0, 0.5, 0.2461]], "relaxed_in": "r²SCAN", "starting_structure": "a calculated one from the Alexandria database"}, "ground_state": {"method": "r²SCAN", "program": "dft", "energy_above_hull_meV_per_atom": 0, "magnetic_order": "ferromagnetic", "kind_of_order_is_decided_in_this_method": false}, "notes_on_the_results": {"notes": ["The free electrons' plasma energy is 3.98 eV (4.1 across c and 3.7 along c). The mean ε₁ first rises through zero at 0.88 eV, but with an ε₂ of 42 that is too damped to count as a plasmon. The mean ε has no plasmon up to 24 eV.", "Up to 8 eV, the mean ε₂ of the transitions between bands has a local peak of 51 at 1.3 eV. It is already over 1 at 0.3 eV, the lowest energy that is looked at, so no onset is given.", "The absorption of a small sphere of it in water has no strong, clear peak between 0.5 and 5 eV, but rises to 83 μm² per μm³ by 5 eV. The sphere's plasmon needs ε₁ near −3.5 and a small ε₂.", "From 1.59 eV to 1.72 eV, ε₁ is negative for one polarisation and positive for another, and that is the widest of several such stretches. But to count as hyperbolic it has to be larger in size than ε₂ in both, and no such range is 0.05 eV wide. Within that stretch it comes nearest at 1.68 eV, where ε is 1.2 + 41i across c and −0.45 + 41i along c.", "The remaining notes are on the crystal's structure and ground state.", "The magnetic order is undecided, since the lowest states are too close to rank with confidence."]}, "run_times": {"this_property": ["r²SCAN single point with independent-particle optics (8 atoms, 784 k-points, 196-point k-mesh for the optics, 148 bands, k·p interpolation between the k-points, spin-polarised): 2.5 min on 4 vCPUs (AMD EPYC)."]}}